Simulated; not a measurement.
{"formula": "Ce6Mg23C", "space_group": "Fm-3m", "property": "a calculation that gave no result", "of": {"calculation": "magnetocrystalline anisotropy", "settings": {"functional": "r2SCAN", "self-consistent": false}}, "method": {"name": "magnetocrystalline anisotropy, for the crystal as relaxed in r²SCAN", "program": "dft"}, "notes": ["The remaining notes are on the crystal's structure and ground state.", "r²SCAN leaves the 4f electron of trivalent Ce at the Fermi level, which can make an insulator a metal. A partly filled 4f shell has several states in r²SCAN, and a calculation can end in one that is up to 0.1 eV per atom above the lowest.", "r²SCAN can give a metal moments that are too large, or that the real one lacks, and can choose the wrong order."], "caution": "The crystal's structure or ground state is in some doubt; see the notes after the results.", "structure": {"cell": {"a": 14.461}, "sites": [["Ce", "24e", 0.3184, 0, 0], ["Mg", "4a", 0, 0, 0], ["Mg", "24d", 0, 0.25, 0.25], ["Mg", "32f", 0.1205, 0.1205, 0.1205], ["Mg", "32f", 0.3272, 0.3272, 0.3272], ["C", "4b", 0.5, 0.5, 0.5]], "relaxed_in": "r²SCAN", "starting_structure": "a measured one from the Crystallography Open Database"}, "ground_state": {"method": "r²SCAN", "program": "dft", "energy_above_hull_meV_per_atom": 0, "magnetic_order": "ferromagnetic", "kind_of_order_is_decided_in_this_method": false}, "notes_on_the_results": {"notes": ["No orbital moments are given, since the spins' response to spin–orbit coupling could not be solved. By its cubic symmetry the crystal has no anisotropy of second order.", "The remaining notes are on the crystal's structure and ground state.", "The magnetic order is undecided, since the lowest states are too close to rank with confidence."]}, "run_times": {"this_calculation": ["r²SCAN single point with force-theorem magnetic anisotropy, stopped by an error (30 atoms, 4×4×4 k-mesh, spin-polarised): 74 s on 16 vCPUs (AMD EPYC)."]}}